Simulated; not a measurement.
{"material": "Zr₂Rh on H-terminated diamond(110)", "family": "contacts to diamond", "design": {"semiconductor": "diamond", "face": "(110)", "contact": "Zr2Rh", "termination": "H"}, "name": "Zr₂Rh on H-terminated diamond(110)", "semiconductor": "diamond", "semiconductor_face": "(110)", "contact": "Zr2Rh", "contact_structure": "relaxed from COD 1524522", "contact_space_group": "I4/mcm", "spin": "none, so any magnetic order is left out", "terminating_element": "H", "segregated_element": null, "method": "Periodic cells of alternating semiconductor and contact, each with two interfaces and its own orientation of the contact, which takes the strain. The learned potential PET-MAD chose each cell's endings and arrangement. Our DFT code then relaxed all but the semiconductor's middle in r²SCAN (PAW, 480 eV). A barrier joins r²SCAN's Fermi level to the bulk's HSE06 band edges through the electrostatic potential in that middle, with spin–orbit coupling in the valence edge. It and the interface energy are means of the cell's two interfaces. The interface energy is against the bulk semiconductor and the strained contact, whose strain energy is the learned potential's, at the chemical potentials given, which are in the middle of any range that is left free, and against the pure element for any added atoms. That with no reservoir has each cell at the potentials that favour it least, of those that the two crystals allow. A relaxation has settled once its forces are under 0.12 eV/Å and the next step promises under 0.03 eV, or once they are under 0.35 eV/Å and two steps have gained under 0.03 eV.", "check_against_measurements": {"summary": "This method failed its comparison with measurements on such contacts. Against published hole barriers of 38 contacts on bare or terminated diamond, it was 0.62 eV off (root mean square), and 0.31 eV too high on average. The difference between two contacts or terminations was 0.66 eV off, which ties with the 0.67 eV of predicting none. Compounds and interface energies are unchecked. That comparison came before terminated faces were made to keep their order, and a rerun of most of those cases was no better. The calculated gap is 5.30 eV, against a measured 5.47 (as quoted by Baumann and Nemanich, Journal of Applied Physics 83, 2072, 1998). So these values are this method's, and aren't known to be a real contact's.", "properties": {}}, "notes": ["every interface is clean and at 0 K; the search lets the outer 3 to 4 Å of each crystal mix, which for a reactive metal can take up most or all of the contact, as that may be only 11 Å thick", "the search is short and can miss the lowest arrangement, and the barriers have no image lowering or band bending", "the k-mesh is shifted to leave out the zone's centre, so states at a band's very edge aren't sampled; a negative barrier means that the Fermi level lies in the band, and its size is rough", "VASP supplied the band edges' small steps from the k-mesh to the true extrema, and the spin–orbit shift", "each face has one terminating atom for each of its outer atoms, and the search favoured arrangements that keep that layer on it under the contact"], "electron_barrier_eV": 4.48, "hole_barrier_eV": 0.81, "hse06_band_gap_eV": 5.3, "interface_energy_J_per_m2": 0.81, "interface_energy_with_no_reservoir_J_per_m2": 0.81, "values_are": "means over the cells", "cells_without_a_result": 0, "barrier_standard_error_eV": 0.1, "barrier_standard_error_is": "from the 0.14 eV by which such a contact's cells usually scatter", "chemical_potentials_against_the_elements_eV": {"C": 0.0, "Zr": -0.44, "Rh": -0.89}, "cells": [{"contact_face": "(101)", "contact_strains_percent": [3.2, -6.8], "area_angstrom2": 53.8, "formula": "C168H24Rh12Zr24", "electron_barrier_eV": 4.44, "hole_barrier_eV": 0.85, "interface_energy_J_per_m2": 0.79, "k_mesh": [6, 4, 1], "largest_force_eV_per_angstrom": 0.307, "relaxation_settled": true, "thickest_mixed_layer_angstrom": 0.0, "contact_atoms": 36, "contact_atoms_over_3.6_angstrom_from_the_semiconductors": 34, "structure_from_the_learned_potential": {"lattice_angstrom": [[-5.035, 0.0, 0.0], [-2.518, -10.682, 0.0], [0.834, 1.033, 34.218]], "species": ["Zr", "Zr", "Rh", "Rh", "Zr", "Zr", "Zr", "Zr", "Rh", "Rh", "Zr", "Zr", "H", "H", "H", "H", "H", "H", "H", "H", "H", "H", "H", "H", "C", "C", "C", "C", "C", "C", "C", "C", "C", "C", "C", "C", "C", "C", "C", "C", "C", "C", "C", "C", "C", "C", "C", "C", "C", "C", "C", "C", "C", "C", "C", "C", "C", "C", "C", "C", "C", "C", "C", "C", "C", "C", "C", "C", "C", "C", "C", "C", "C", "C", "C", "C", "C", "C", "C", "C", "C", "C", "C", "C", "C", "C", "C", "C", "C", "C", "C", "C", "C", "C", "C", "C", "C", "C", "C", "C", "C", "C", "C", "C", "C", "C", "C", "C", "C", "C", "C", "C", "C", "C", "C", "C", "C", "C", "C", "C", "C", "C", "C", "C", "C", "C", "C", "C", "C", "C", "C", "C", "C", "C", "C", "C", "C", "C", "C", "C", "C", "C", "C", "C", "C", "C", "C", "C", "C", "C", "C", "C", "C", "C", "C", "C", "C", "C", "C", "C", "C", "C", "C", "C", "C", "C", "C", "C", "C", "C", "C", "C", "C", "C", "C", "C", "C", "C", "C", "C", "C", "C", "C", "C", "C", "C", "C", "C", "C", "C", "C", "C", "H", "H", "H", "H", "H", "H", "H", "H", "H", "H", "H", "H", "Zr", "Zr", "Rh", "Rh", "Zr", "Zr", "Zr", "Zr", "Rh", "Rh", "Zr", "Zr", "Zr", "Zr", "Rh", "Rh", "Zr", "Zr", "Zr", "Zr", "Rh", "Rh", "Zr", "Zr"], "cartesian_positions_angstrom": [[-1.111, -3.328, -14.151], [-2.364, -8.683, -14.132], [-6.096, -6.187, -13.779], [-4.828, -0.829, -13.753], [-3.604, -5.439, -13.499], [-2.337, -0.1, -13.469], [-4.891, -8.068, -12.093], [-3.644, -2.73, -12.089], [-1.141, -2.183, -11.698], [-2.387, -7.534, -11.692], [-1.169, -4.893, -11.47], [-2.417, -10.229, -11.407], [-5.044, -7.683, -9.087], [-2.522, -7.68, -9.092], [-1.271, -2.125, -9.097], [-2.512, -0.589, -9.085], [-3.775, -2.113, -9.077], [-3.762, -5.668, -9.079], [-2.53, -4.13, -9.079], [-5.016, -4.146, -9.064], [-5.044, -0.628, -9.066], [-6.288, -9.205, -9.071], [-6.293, -5.646, -9.059], [-3.793, -9.2, -9.076], [-5.041, -10.675, -8.164], [-7.56, -10.665, -8.158], [-3.781, -2.697, -8.146], [-5.035, -7.104, -8.154], [-6.297, -9.824, -8.157], [-3.788, -9.815, -8.16], [-1.268, -2.698, -8.158], [-3.778, -6.25, -8.151], [-2.525, -7.105, -8.151], [-2.525, -3.546, -8.143], [-5.04, -3.544, -8.138], [-6.298, -6.262, -8.135], [-6.299, -8.907, -6.926], [-2.517, -0.901, -6.928], [-3.78, -8.901, -6.928], [-3.778, -1.781, -6.923], [-5.042, -8.02, -6.928], [-3.777, -5.34, -6.922], [-5.038, -0.901, -6.927], [-1.26, -1.785, -6.928], [-2.519, -8.021, -6.924], [-6.296, -5.34, -6.918], [-5.037, -4.459, -6.916], [-2.518, -4.457, -6.917], [-6.298, -9.795, -5.664], [-3.779, -9.792, -5.668], [-1.26, -2.67, -5.666], [-7.556, -10.688, -5.67], [-2.52, -0.006, -5.669], [-3.778, -2.671, -5.66], [-2.521, -7.129, -5.663], [-6.297, -6.236, -5.663], [-5.037, -7.128, -5.668], [-3.778, -6.232, -5.664], [-5.036, -3.567, -5.659], [-2.52, -3.565, -5.66], [-3.782, -8.901, -4.408], [-6.299, -8.902, -4.408], [-3.777, -1.779, -4.406], [-2.522, -8.014, -4.403], [-5.037, -0.891, -4.408], [-5.04, -8.011, -4.408], [-2.52, -4.455, -4.403], [-1.261, -1.782, -4.406], [-6.295, -5.344, -4.405], [-2.518, -0.89, -4.406], [-5.036, -4.455, -4.402], [-3.778, -5.345, -4.407], [0.0, 0.0, -3.147], [-1.259, -2.67, -3.147], [-2.518, -7.121, -3.147], [-3.777, -9.792, -3.147], [-2.518, 0.0, -3.147], [-3.777, -2.67, -3.147], [-5.036, -7.121, -3.147], [-6.294, -9.792, -3.147], [-5.036, -3.561, -3.147], [-6.294, -6.231, -3.147], [-2.518, -3.561, -3.147], [-3.777, -6.231, -3.147], [-6.294, -8.902, -1.888], [-5.036, -0.89, -1.888], [-1.259, -5.341, -1.888], [-2.518, -8.011, -1.888], [-3.777, -8.902, -1.888], [-2.518, -0.89, -1.888], [-3.777, -5.341, -1.888], [-5.036, -8.011, -1.888], [-3.777, -1.78, -1.888], [-5.036, -4.451, -1.888], [-1.259, -1.78, -1.888], [-2.518, -4.451, -1.888], [-5.036, -7.121, -0.629], [-6.294, -9.792, -0.629], [-5.036, -3.561, -0.629], [-6.294, -6.231, -0.629], [-2.518, -7.121, -0.629], [-3.777, -9.792, -0.629], [-2.518, -3.561, -0.629], [-3.777, -6.231, -0.629], [-2.518, 0.0, -0.629], [-3.777, -2.67, -0.629], [0.0, 0.0, -0.629], [-1.259, -2.67, -0.629], [-3.777, -5.341, 0.629], [-5.036, -8.011, 0.629], [-3.777, -1.78, 0.629], [-5.036, -4.451, 0.629], [-6.294, -5.341, 0.629], [-2.518, -8.011, 0.629], [-1.259, -1.78, 0.629], [-2.518, -4.451, 0.629], [-3.777, -8.902, 0.629], [-2.518, -0.89, 0.629], [-6.294, -8.902, 0.629], [-5.036, -0.89, 0.629], [-2.518, -3.561, 1.888], [-3.777, -6.231, 1.888], [-2.518, 0.0, 1.888], [-3.777, -2.67, 1.888], [-5.036, -3.561, 1.888], [-6.294, -6.231, 1.888], [0.0, 0.0, 1.888], [-1.259, -2.67, 1.888], [-2.518, -7.121, 1.888], [-3.777, -9.792, 1.888], [-5.036, -7.121, 1.888], [-6.294, -9.792, 1.888], [-1.259, -1.78, 3.147], [-2.518, -4.451, 3.147], [-3.777, -8.902, 3.147], [-2.518, -0.89, 3.147], [-3.777, -1.78, 3.147], [-5.036, -4.451, 3.147], [-6.294, -8.902, 3.147], [-5.036, -0.89, 3.147], [-1.259, -5.341, 3.147], [-2.518, -8.011, 3.147], [-3.777, -5.341, 3.147], [-5.036, -8.011, 3.147], [-5.034, -3.559, 4.405], [-2.519, -3.558, 4.405], [-1.259, -2.67, 4.404], [-6.296, -9.792, 4.405], [-5.031, -7.121, 4.405], [-6.291, -6.231, 4.407], [-5.037, -10.681, 4.407], [-3.775, -6.231, 4.408], [-2.519, -10.681, 4.404], [-2.516, -7.119, 4.406], [-3.776, -2.667, 4.406], [-3.778, -9.792, 4.407], [-5.034, -4.45, 5.663], [-2.518, -4.448, 5.66], [-1.262, -1.78, 5.659], [-5.038, -8.01, 5.662], [-3.778, -1.777, 5.663], [-5.039, -0.884, 5.664], [-1.259, -5.341, 5.664], [-2.522, -8.01, 5.662], [-2.518, -0.886, 5.665], [-3.775, -5.343, 5.664], [-6.299, -8.902, 5.662], [-3.78, -8.902, 5.664], [-1.262, -2.674, 6.913], [-5.038, -3.552, 6.914], [-3.778, -2.674, 6.914], [-2.52, -3.556, 6.915], [-2.518, -7.112, 6.918], [-5.037, -7.115, 6.918], [-6.294, -6.232, 6.924], [-3.779, -6.234, 6.922], [-3.781, -9.794, 6.92], [-6.298, -9.793, 6.92], [-5.04, -10.674, 6.924], [-2.522, -10.674, 6.923], [-1.255, -1.757, 8.134], [-2.515, -4.468, 8.139], [-5.033, -4.466, 8.136], [-3.776, -5.314, 8.145], [-1.254, -5.313, 8.149], [-3.774, -1.762, 8.141], [-6.29, -8.882, 8.15], [-5.033, -0.914, 8.146], [-2.514, -0.912, 8.146], [-3.78, -8.878, 8.148], [-2.516, -8.033, 8.146], [-5.037, -8.026, 8.149], [-6.28, -9.495, 9.067], [-1.251, -2.365, 9.063], [-2.503, -7.392, 9.055], [-3.794, -9.497, 9.063], [-2.529, -3.867, 9.066], [-5.02, -3.878, 9.069], [-3.773, -5.904, 9.073], [-3.775, -2.345, 9.069], [-5.041, -7.43, 9.069], [-2.509, -0.322, 9.074], [-5.045, -0.351, 9.092], [-6.283, -5.887, 9.088], [-2.607, -8.495, 11.39], [-1.332, -3.15, 11.456], [-5.149, -0.509, 11.687], [-6.393, -5.862, 11.686], [-3.888, -5.316, 12.076], [-5.16, -10.661, 12.085], [-5.202, -7.943, 13.46], [-3.934, -2.606, 13.49], [-2.717, -7.223, 13.737], [-1.447, -1.864, 13.767], [-2.66, -10.049, 14.119], [-1.394, -4.723, 14.135], [-3.962, -5.457, 15.672], [-2.711, -0.107, 15.68], [-3.957, -8.314, 15.981], [-2.698, -2.97, 15.987], [-6.486, -7.549, 16.392], [-5.23, -2.202, 16.411], [-1.476, -4.82, 17.797], [-2.738, -10.154, 17.816], [-5.265, -9.39, 18.225], [-4.005, -4.055, 18.219], [-3.998, -6.91, 18.525], [-2.746, -1.56, 18.532]]}, "structure_relaxed_in_r2scan": {"lattice_angstrom": [[-5.035, 0.0, 0.0], [-2.518, -10.682, 0.0], [0.783, 1.018, 34.574]], "species": ["Zr", "Zr", "Rh", "Rh", "Zr", "Zr", "Zr", "Zr", "Rh", "Rh", "Zr", "Zr", "H", "H", "H", "H", "H", "H", "H", "H", "H", "H", "H", "H", "C", "C", "C", "C", "C", "C", "C", "C", "C", "C", "C", "C", "C", "C", "C", "C", "C", "C", "C", "C", "C", "C", "C", "C", "C", "C", "C", "C", "C", "C", "C", "C", "C", "C", "C", "C", "C", "C", "C", "C", "C", "C", "C", "C", "C", "C", "C", "C", "C", "C", "C", "C", "C", "C", "C", "C", "C", "C", "C", "C", "C", "C", "C", "C", "C", "C", "C", "C", "C", "C", "C", "C", "C", "C", "C", "C", "C", "C", "C", "C", "C", "C", "C", "C", "C", "C", "C", "C", "C", "C", "C", "C", "C", "C", "C", "C", "C", "C", "C", "C", "C", "C", "C", "C", "C", "C", "C", "C", "C", "C", "C", "C", "C", "C", "C", "C", "C", "C", "C", "C", "C", "C", "C", "C", "C", "C", "C", "C", "C", "C", "C", "C", "C", "C", "C", "C", "C", "C", "C", "C", "C", "C", "C", "C", "C", "C", "C", "C", "C", "C", "C", "C", "C", "C", "C", "C", "C", "C", "C", "C", "C", "C", "C", "C", "C", "C", "C", "C", "H", "H", "H", "H", "H", "H", "H", "H", "H", "H", "H", "H", "Zr", "Zr", "Rh", "Rh", "Zr", "Zr", "Zr", "Zr", "Rh", "Rh", "Zr", "Zr", "Zr", "Zr", "Rh", "Rh", "Zr", "Zr", "Zr", "Zr", "Rh", "Rh", "Zr", "Zr"], "cartesian_positions_angstrom": [[-1.095, -3.357, -14.319], [-2.356, -8.7, -14.314], [-6.051, -6.196, -13.994], [-4.799, -0.854, -13.996], [-3.591, -5.412, -13.652], [-2.338, -0.079, -13.646], [-4.924, -8.096, -12.315], [-3.65, -2.748, -12.304], [-1.154, -2.039, -11.905], [-2.436, -7.374, -11.904], [-1.177, -4.898, -11.598], [-2.468, -10.23, -11.582], [-5.041, -7.696, -9.079], [-2.525, -7.69, -9.083], [-1.267, -2.107, -9.074], [-2.517, -0.564, -9.069], [-3.774, -2.101, -9.072], [-3.775, -5.671, -9.075], [-2.523, -4.126, -9.079], [-5.029, -4.131, -9.075], [-5.04, -0.588, -9.069], [-6.294, -9.194, -9.076], [-6.296, -5.668, -9.074], [-3.785, -9.2, -9.073], [-5.039, -10.659, -8.147], [-7.556, -10.655, -8.151], [-3.779, -2.688, -8.148], [-5.037, -7.109, -8.155], [-6.296, -9.803, -8.16], [-3.781, -9.805, -8.155], [-1.262, -2.684, -8.144], [-3.779, -6.255, -8.15], [-2.523, -7.11, -8.154], [-2.519, -3.538, -8.151], [-5.04, -3.539, -8.148], [-6.298, -6.262, -8.144], [-6.297, -8.899, -6.922], [-2.519, -0.89, -6.916], [-3.779, -8.899, -6.92], [-3.778, -1.775, -6.922], [-5.038, -8.016, -6.924], [-3.779, -5.336, -6.926], [-5.039, -0.893, -6.922], [-1.262, -1.776, -6.916], [-2.52, -8.015, -6.924], [-6.297, -5.333, -6.929], [-5.037, -4.452, -6.923], [-2.522, -4.452, -6.927], [-6.296, -9.794, -5.662], [-3.779, -9.792, -5.658], [-1.261, -2.67, -5.658], [-7.556, -10.678, -5.662], [-2.519, 0.003, -5.657], [-3.779, -2.667, -5.662], [-2.518, -7.124, -5.661], [-6.296, -6.234, -5.669], [-5.037, -7.124, -5.662], [-3.778, -6.235, -5.67], [-5.037, -3.557, -5.663], [-2.521, -3.558, -5.666], [-3.775, -8.898, -4.403], [-6.296, -8.902, -4.406], [-3.776, -1.778, -4.404], [-2.516, -8.01, -4.404], [-5.036, -0.891, -4.406], [-5.037, -8.012, -4.404], [-2.517, -4.452, -4.409], [-1.258, -1.779, -4.404], [-6.293, -5.343, -4.41], [-2.517, -0.89, -4.403], [-5.036, -4.45, -4.408], [-3.777, -5.344, -4.41], [0.0, 0.0, -3.147], [-1.259, -2.67, -3.147], [-2.518, -7.121, -3.147], [-3.777, -9.792, -3.147], [-2.518, 0.0, -3.147], [-3.777, -2.67, -3.147], [-5.036, -7.121, -3.147], [-6.294, -9.792, -3.147], [-5.036, -3.561, -3.147], [-6.294, -6.231, -3.147], [-2.518, -3.561, -3.147], [-3.777, -6.231, -3.147], [-6.294, -8.902, -1.888], [-5.036, -0.89, -1.888], [-1.259, -5.341, -1.888], [-2.518, -8.011, -1.888], [-3.777, -8.902, -1.888], [-2.518, -0.89, -1.888], [-3.777, -5.341, -1.888], [-5.036, -8.011, -1.888], [-3.777, -1.78, -1.888], [-5.036, -4.451, -1.888], [-1.259, -1.78, -1.888], [-2.518, -4.451, -1.888], [-5.036, -7.121, -0.629], [-6.294, -9.792, -0.629], [-5.036, -3.561, -0.629], [-6.294, -6.231, -0.629], [-2.518, -7.121, -0.629], [-3.777, -9.792, -0.629], [-2.518, -3.561, -0.629], [-3.777, -6.231, -0.629], [-2.518, 0.0, -0.629], [-3.777, -2.67, -0.629], [0.0, 0.0, -0.629], [-1.259, -2.67, -0.629], [-3.777, -5.341, 0.629], [-5.036, -8.011, 0.629], [-3.777, -1.78, 0.629], [-5.036, -4.451, 0.629], [-6.294, -5.341, 0.629], [-2.518, -8.011, 0.629], [-1.259, -1.78, 0.629], [-2.518, -4.451, 0.629], [-3.777, -8.902, 0.629], [-2.518, -0.89, 0.629], [-6.294, -8.902, 0.629], [-5.036, -0.89, 0.629], [-2.518, -3.561, 1.888], [-3.777, -6.231, 1.888], [-2.518, 0.0, 1.888], [-3.777, -2.67, 1.888], [-5.036, -3.561, 1.888], [-6.294, -6.231, 1.888], [0.0, 0.0, 1.888], [-1.259, -2.67, 1.888], [-2.518, -7.121, 1.888], [-3.777, -9.792, 1.888], [-5.036, -7.121, 1.888], [-6.294, -9.792, 1.888], [-1.259, -1.78, 3.147], [-2.518, -4.451, 3.147], [-3.777, -8.902, 3.147], [-2.518, -0.89, 3.147], [-3.777, -1.78, 3.147], [-5.036, -4.451, 3.147], [-6.294, -8.902, 3.147], [-5.036, -0.89, 3.147], [-1.259, -5.341, 3.147], [-2.518, -8.011, 3.147], [-3.777, -5.341, 3.147], [-5.036, -8.011, 3.147], [-5.036, -3.559, 4.407], [-2.52, -3.561, 4.408], [-1.261, -2.67, 4.409], [-6.296, -9.794, 4.405], [-5.037, -7.122, 4.406], [-6.295, -6.23, 4.406], [-5.034, -10.68, 4.405], [-3.778, -6.233, 4.407], [-2.52, -10.682, 4.406], [-2.518, -7.12, 4.406], [-3.777, -2.668, 4.407], [-3.777, -9.792, 4.406], [-5.034, -4.449, 5.665], [-2.515, -4.452, 5.665], [-1.257, -1.777, 5.668], [-5.033, -8.014, 5.663], [-3.773, -1.778, 5.664], [-5.032, -0.888, 5.664], [-1.255, -5.341, 5.663], [-2.518, -8.013, 5.664], [-2.516, -0.888, 5.661], [-3.776, -5.341, 5.664], [-6.293, -8.9, 5.662], [-3.776, -8.902, 5.664], [-1.254, -2.676, 6.929], [-5.03, -3.557, 6.928], [-3.773, -2.673, 6.923], [-2.515, -3.556, 6.924], [-2.512, -7.118, 6.927], [-5.031, -7.12, 6.923], [-6.289, -6.237, 6.92], [-3.772, -6.238, 6.924], [-3.772, -9.794, 6.927], [-6.289, -9.794, 6.924], [-5.031, -10.677, 6.922], [-2.513, -10.676, 6.924], [-1.252, -1.749, 8.147], [-2.512, -4.472, 8.15], [-5.033, -4.471, 8.153], [-3.773, -5.323, 8.152], [-1.253, -5.328, 8.147], [-3.773, -1.757, 8.149], [-6.286, -8.889, 8.16], [-5.029, -0.901, 8.152], [-2.515, -0.903, 8.152], [-3.773, -8.883, 8.162], [-2.51, -8.037, 8.158], [-5.032, -8.03, 8.158], [-6.28, -9.492, 9.081], [-1.247, -2.336, 9.081], [-2.505, -7.419, 9.074], [-3.78, -9.487, 9.082], [-2.522, -3.881, 9.079], [-5.024, -3.887, 9.083], [-3.777, -5.916, 9.074], [-3.775, -2.337, 9.077], [-5.037, -7.438, 9.078], [-2.517, -0.312, 9.074], [-5.032, -0.331, 9.088], [-6.283, -5.904, 9.079], [-2.517, -8.5, 11.51], [-1.346, -3.126, 11.552], [-5.051, -0.679, 11.839], [-6.38, -5.992, 11.833], [-3.883, -5.279, 12.248], [-5.096, -10.612, 12.258], [-5.177, -7.95, 13.573], [-3.936, -2.62, 13.591], [-2.717, -7.181, 13.923], [-1.469, -1.832, 13.932], [-2.637, -10.011, 14.244], [-1.395, -4.678, 14.256], [-3.972, -5.458, 15.837], [-2.71, -0.111, 15.84], [-3.96, -8.331, 16.142], [-2.706, -2.984, 16.149], [-6.495, -7.522, 16.536], [-5.238, -2.18, 16.546], [-1.498, -4.828, 17.96], [-2.758, -10.163, 17.962], [-5.292, -9.358, 18.36], [-4.03, -4.023, 18.361], [-4.023, -6.894, 18.663], [-2.767, -1.548, 18.666]]}}, {"contact_face": "(101)", "contact_strains_percent": [1.3, -5.0], "area_angstrom2": 53.8, "formula": "C168H24Rh12Zr24", "electron_barrier_eV": 4.52, "hole_barrier_eV": 0.78, "interface_energy_J_per_m2": 0.82, "k_mesh": [4, 4, 1], "largest_force_eV_per_angstrom": 0.19, "relaxation_settled": true, "thickest_mixed_layer_angstrom": 0.0, "contact_atoms": 36, "contact_atoms_over_3.6_angstrom_from_the_semiconductors": 34, "structure_from_the_learned_potential": {"lattice_angstrom": [[5.035, 3.561, 0.0], [-5.035, 7.121, 0.0], [-3.306, 1.11, 34.63]], "species": ["Zr", "Zr", "Rh", "Rh", "Zr", "Zr", "Zr", "Zr", "Rh", "Rh", "Zr", "Zr", "H", "H", "H", "H", "H", "H", "H", "H", "H", "H", "H", "H", "C", "C", "C", "C", "C", "C", "C", "C", "C", "C", "C", "C", "C", "C", "C", "C", "C", "C", "C", "C", "C", "C", "C", "C", "C", "C", "C", "C", "C", "C", "C", "C", "C", "C", "C", "C", "C", "C", "C", "C", "C", "C", "C", "C", "C", "C", "C", "C", "C", "C", "C", "C", "C", "C", "C", "C", "C", "C", "C", "C", "C", "C", "C", "C", "C", "C", "C", "C", "C", "C", "C", "C", "C", "C", "C", "C", "C", "C", "C", "C", "C", "C", "C", "C", "C", "C", "C", "C", "C", "C", "C", "C", "C", "C", "C", "C", "C", "C", "C", "C", "C", "C", "C", "C", "C", "C", "C", "C", "C", "C", "C", "C", "C", "C", "C", "C", "C", "C", "C", "C", "C", "C", "C", "C", "C", "C", "C", "C", "C", "C", "C", "C", "C", "C", "C", "C", "C", "C", "C", "C", "C", "C", "C", "C", "C", "C", "C", "C", "C", "C", "C", "C", "C", "C", "C", "C", "C", "C", "C", "C", "C", "C", "C", "C", "C", "C", "C", "C", "H", "H", "H", "H", "H", "H", "H", "H", "H", "H", "H", "H", "Zr", "Zr", "Rh", "Rh", "Zr", "Zr", "Zr", "Zr", "Rh", "Rh", "Zr", "Zr", "Zr", "Zr", "Rh", "Rh", "Zr", "Zr", "Zr", "Zr", "Rh", "Rh", "Zr", "Zr"], "cartesian_positions_angstrom": [[3.959, 3.963, -14.43], [-1.078, 5.744, -14.424], [-1.842, 3.167, -13.988], [-1.845, 8.495, -13.984], [0.875, 2.872, -13.738], [0.877, 8.223, -13.73], [1.63, 5.354, -12.326], [-3.396, 7.147, -12.301], [-0.648, 1.481, -11.955], [-0.641, 6.787, -11.954], [3.592, 2.591, -11.685], [-1.473, 4.355, -11.664], [0.001, 6.56, -9.086], [3.787, 5.023, -9.088], [-1.248, 8.573, -9.076], [1.247, 5.019, -9.082], [2.521, 2.985, -9.075], [1.254, 1.454, -9.086], [1.267, 8.58, -9.087], [-2.51, 6.55, -9.074], [2.521, 6.521, -9.072], [0.008, 10.116, -9.073], [-0.004, 2.968, -9.068], [-1.25, 5.055, -9.065], [1.252, 4.428, -8.158], [0.004, 7.142, -8.156], [-2.519, 3.574, -8.157], [1.263, 7.997, -8.158], [-0.002, 3.568, -8.149], [-1.259, 4.426, -8.153], [3.778, 4.442, -8.157], [-2.518, 7.139, -8.15], [2.521, 3.587, -8.149], [-3.775, 7.994, -8.158], [-1.258, 7.989, -8.14], [-0.002, 0.027, -8.146], [-1.254, 5.339, -6.923], [-1.26, 8.908, -6.92], [1.257, 5.338, -6.93], [2.515, 6.222, -6.924], [-3.777, 5.343, -6.924], [0.001, 6.226, -6.927], [1.263, 1.78, -6.926], [2.516, 2.67, -6.921], [0.0, 9.788, -6.923], [-2.514, 6.221, -6.925], [-1.26, 1.782, -6.918], [0.002, 2.658, -6.916], [0.002, 0.002, -5.664], [-2.518, 3.555, -5.662], [3.777, 4.449, -5.659], [0.0, 7.12, -5.666], [-3.775, 8.014, -5.663], [1.256, 4.455, -5.664], [-2.516, 7.121, -5.668], [-1.261, 4.446, -5.662], [2.515, 3.565, -5.66], [1.261, 8.011, -5.663], [-0.0, 3.559, -5.662], [-1.258, 8.012, -5.661], [-0.003, 9.794, -4.406], [2.518, 6.228, -4.403], [1.259, 1.78, -4.402], [-0.004, 6.233, -4.404], [-2.519, 6.236, -4.406], [-1.256, 1.78, -4.404], [1.255, 5.343, -4.403], [0.001, 2.671, -4.402], [2.517, 2.672, -4.404], [-1.262, 5.34, -4.406], [-3.778, 5.344, -4.404], [-1.261, 8.902, -4.404], [-2.518, 7.121, -3.147], [1.259, 8.011, -3.147], [2.518, 3.561, -3.147], [-3.777, 8.011, -3.147], [0.0, 3.561, -3.147], [3.777, 4.451, -3.147], [0.0, 7.121, -3.147], [-1.259, 4.451, -3.147], [0.0, 0.0, -3.147], [-1.259, 8.011, -3.147], [-2.518, 3.561, -3.147], [1.259, 4.451, -3.147], [-1.259, 8.902, -1.888], [-2.518, 6.231, -1.888], [3.777, 5.341, -1.888], [2.518, 2.67, -1.888], [1.259, 5.341, -1.888], [0.0, 2.67, -1.888], [-3.777, 5.341, -1.888], [0.0, 6.231, -1.888], [1.259, 1.78, -1.888], [0.0, 9.792, -1.888], [-1.259, 5.341, -1.888], [2.518, 6.231, -1.888], [0.0, 0.0, -0.629], [-1.259, 8.011, -0.629], [0.0, 3.561, -0.629], [3.777, 4.451, -0.629], [-2.518, 3.561, -0.629], [1.259, 4.451, -0.629], [-2.518, 7.121, -0.629], [1.259, 8.011, -0.629], [2.518, 3.561, -0.629], [1.259, 0.89, -0.629], [0.0, 7.121, -0.629], [-1.259, 4.451, -0.629], [1.259, 1.78, 0.629], [0.0, 9.792, 0.629], [1.259, 5.341, 0.629], [0.0, 2.67, 0.629], [-1.259, 5.341, 0.629], [2.518, 6.231, 0.629], [-1.259, 8.902, 0.629], [-2.518, 6.231, 0.629], [-1.259, 1.78, 0.629], [2.518, 2.67, 0.629], [-3.777, 5.341, 0.629], [0.0, 6.231, 0.629], [2.518, 3.561, 1.888], [1.259, 0.89, 1.888], [-2.518, 3.561, 1.888], [1.259, 4.451, 1.888], [0.0, 7.121, 1.888], [-1.259, 4.451, 1.888], [0.0, 0.0, 1.888], [-1.259, 8.011, 1.888], [0.0, 3.561, 1.888], [3.777, 4.451, 1.888], [-2.518, 7.121, 1.888], [1.259, 8.011, 1.888], [-1.259, 1.78, 3.147], [2.518, 2.67, 3.147], [-1.259, 5.341, 3.147], [2.518, 6.231, 3.147], [-3.777, 5.341, 3.147], [0.0, 6.231, 3.147], [1.259, 1.78, 3.147], [0.0, 9.792, 3.147], [1.259, 5.341, 3.147], [0.0, 2.67, 3.147], [-1.259, 8.902, 3.147], [-2.518, 6.231, 3.147], [0.002, -0.006, 4.407], [3.78, 4.446, 4.4], [1.259, 4.453, 4.405], [-2.518, 3.559, 4.405], [-3.776, 8.01, 4.403], [-1.264, 8.014, 4.406], [-1.258, 4.447, 4.402], [0.002, 3.559, 4.404], [-0.004, 7.126, 4.399], [1.258, 8.011, 4.404], [-2.518, 7.118, 4.406], [2.517, 3.562, 4.403], [0.002, 9.79, 5.666], [1.257, 5.348, 5.659], [2.516, 2.673, 5.66], [-1.261, 8.906, 5.662], [0.0, 2.667, 5.661], [2.521, 6.228, 5.661], [3.778, 5.338, 5.657], [-0.003, 6.233, 5.656], [-3.776, 5.339, 5.662], [-2.519, 6.228, 5.663], [1.261, 1.781, 5.66], [-1.26, 5.339, 5.659], [1.258, 4.449, 6.916], [2.517, 3.568, 6.92], [0.004, 3.559, 6.923], [-0.007, 7.13, 6.913], [-2.516, 3.568, 6.917], [3.778, 4.446, 6.917], [-5.035, 7.122, 6.925], [1.257, 8.004, 6.919], [-1.253, 4.444, 6.919], [-2.52, 7.125, 6.921], [-1.264, 8.012, 6.921], [-3.778, 8.009, 6.92], [1.258, 5.371, 8.134], [2.517, 2.652, 8.146], [-0.004, 6.218, 8.142], [2.522, 6.212, 8.141], [0.002, 2.648, 8.149], [-1.258, 1.797, 8.146], [-1.256, 5.353, 8.151], [-3.779, 5.356, 8.15], [1.261, 1.798, 8.15], [-1.262, 8.921, 8.152], [-0.003, 9.772, 8.154], [-2.517, 6.203, 8.147], [1.245, 8.283, 9.06], [-0.002, 10.378, 9.07], [2.518, 6.806, 9.062], [2.529, 3.264, 9.068], [-1.256, 8.319, 9.07], [-0.004, 3.246, 9.073], [3.782, 4.77, 9.07], [1.264, 4.776, 9.065], [0.006, 6.799, 9.071], [-2.518, 6.815, 9.064], [-1.258, 4.758, 9.074], [1.261, 1.215, 9.08], [-3.45, 5.5, 11.605], [1.528, 3.703, 11.616], [0.746, 6.629, 11.904], [0.758, 1.252, 11.906], [-1.537, 2.703, 12.272], [-1.518, 8.059, 12.285], [-0.771, 5.191, 13.68], [4.268, 3.42, 13.685], [-3.09, 6.681, 13.937], [1.942, 4.905, 13.929], [1.194, 7.665, 14.365], [1.193, 2.322, 14.368], [-1.436, 7.936, 15.831], [-1.436, 2.594, 15.828], [-2.115, 5.318, 16.192], [2.918, 3.542, 16.189], [-4.451, 6.875, 16.579], [0.582, 5.094, 16.577], [1.259, 7.65, 17.998], [1.262, 2.309, 18.0], [-1.075, 3.854, 18.385], [-1.078, 9.201, 18.384], [-1.751, 6.587, 18.744], [3.282, 4.808, 18.742]]}, "structure_relaxed_in_r2scan": {"lattice_angstrom": [[5.035, 3.561, 0.0], [-5.035, 7.121, 0.0], [-3.269, 1.068, 34.745]], "species": ["Zr", "Zr", "Rh", "Rh", "Zr", "Zr", "Zr", "Zr", "Rh", "Rh", "Zr", "Zr", "H", "H", "H", "H", "H", "H", "H", "H", "H", "H", "H", "H", "C", "C", "C", "C", "C", "C", "C", "C", "C", "C", "C", "C", "C", "C", "C", "C", "C", "C", "C", "C", "C", "C", "C", "C", "C", "C", "C", "C", "C", "C", "C", "C", "C", "C", "C", "C", "C", "C", "C", "C", "C", "C", "C", "C", "C", "C", "C", "C", "C", "C", "C", "C", "C", "C", "C", "C", "C", "C", "C", "C", "C", "C", "C", "C", "C", "C", "C", "C", "C", "C", "C", "C", "C", "C", "C", "C", "C", "C", "C", "C", "C", "C", "C", "C", "C", "C", "C", "C", "C", "C", "C", "C", "C", "C", "C", "C", "C", "C", "C", "C", "C", "C", "C", "C", "C", "C", "C", "C", "C", "C", "C", "C", "C", "C", "C", "C", "C", "C", "C", "C", "C", "C", "C", "C", "C", "C", "C", "C", "C", "C", "C", "C", "C", "C", "C", "C", "C", "C", "C", "C", "C", "C", "C", "C", "C", "C", "C", "C", "C", "C", "C", "C", "C", "C", "C", "C", "C", "C", "C", "C", "C", "C", "C", "C", "C", "C", "C", "C", "H", "H", "H", "H", "H", "H", "H", "H", "H", "H", "H", "H", "Zr", "Zr", "Rh", "Rh", "Zr", "Zr", "Zr", "Zr", "Rh", "Rh", "Zr", "Zr", "Zr", "Zr", "Rh", "Rh", "Zr", "Zr", "Zr", "Zr", "Rh", "Rh", "Zr", "Zr"], "cartesian_positions_angstrom": [[3.894, 3.985, -14.429], [-1.146, 5.769, -14.439], [-1.81, 3.172, -14.05], [-1.802, 8.521, -14.034], [0.877, 2.812, -13.774], [0.884, 8.173, -13.773], [1.628, 5.348, -12.422], [-3.383, 7.142, -12.417], [-0.74, 1.496, -11.947], [-0.684, 6.816, -11.952], [3.732, 2.492, -11.647], [-1.391, 4.273, -11.668], [-0.016, 6.556, -9.086], [3.779, 5.015, -9.084], [-1.257, 8.571, -9.082], [1.255, 5.032, -9.078], [2.506, 2.988, -9.082], [1.249, 1.456, -9.081], [1.245, 8.582, -9.081], [-2.508, 6.555, -9.078], [2.508, 6.542, -9.074], [0.004, 10.114, -9.076], [0.01, 2.984, -9.076], [-1.25, 5.046, -9.07], [1.26, 4.439, -8.157], [-0.004, 7.136, -8.156], [-2.523, 3.581, -8.154], [1.251, 7.995, -8.157], [0.004, 3.58, -8.157], [-1.259, 4.428, -8.155], [3.776, 4.436, -8.155], [-2.52, 7.141, -8.154], [2.517, 3.583, -8.155], [-3.778, 7.995, -8.154], [-1.26, 7.989, -8.147], [-0.002, 0.022, -8.148], [-1.26, 5.343, -6.926], [-1.26, 8.906, -6.925], [1.257, 5.346, -6.921], [2.517, 6.228, -6.924], [-3.776, 5.343, -6.925], [-0.002, 6.228, -6.924], [1.257, 1.783, -6.926], [2.516, 2.668, -6.927], [0.0, 9.787, -6.924], [-2.518, 6.23, -6.924], [-1.258, 1.784, -6.924], [0.0, 2.67, -6.923], [0.001, -0.001, -5.663], [-2.519, 3.559, -5.663], [3.778, 4.453, -5.662], [-0.004, 7.12, -5.663], [-3.777, 8.015, -5.663], [1.259, 4.449, -5.663], [-2.517, 7.122, -5.661], [-1.261, 4.452, -5.662], [2.518, 3.56, -5.663], [1.258, 8.011, -5.663], [-0.001, 3.56, -5.661], [-1.259, 8.014, -5.663], [-0.001, 9.793, -4.405], [2.514, 6.232, -4.405], [1.259, 1.781, -4.404], [-0.001, 6.232, -4.404], [-2.518, 6.232, -4.405], [-1.261, 1.782, -4.404], [1.256, 5.341, -4.407], [-0.0, 2.67, -4.403], [2.516, 2.671, -4.404], [-1.26, 5.342, -4.404], [-3.778, 5.342, -4.405], [-1.26, 8.904, -4.406], [-2.518, 7.121, -3.147], [1.259, 8.011, -3.147], [2.518, 3.561, -3.147], [-3.777, 8.011, -3.147], [0.0, 3.561, -3.147], [3.777, 4.451, -3.147], [0.0, 7.121, -3.147], [-1.259, 4.451, -3.147], [0.0, 0.0, -3.147], [-1.259, 8.011, -3.147], [-2.518, 3.561, -3.147], [1.259, 4.451, -3.147], [-1.259, 8.902, -1.888], [-2.518, 6.231, -1.888], [3.777, 5.341, -1.888], [2.518, 2.67, -1.888], [1.259, 5.341, -1.888], [0.0, 2.67, -1.888], [-3.777, 5.341, -1.888], [0.0, 6.231, -1.888], [1.259, 1.78, -1.888], [0.0, 9.792, -1.888], [-1.259, 5.341, -1.888], [2.518, 6.231, -1.888], [0.0, 0.0, -0.629], [-1.259, 8.011, -0.629], [0.0, 3.561, -0.629], [3.777, 4.451, -0.629], [-2.518, 3.561, -0.629], [1.259, 4.451, -0.629], [-2.518, 7.121, -0.629], [1.259, 8.011, -0.629], [2.518, 3.561, -0.629], [1.259, 0.89, -0.629], [0.0, 7.121, -0.629], [-1.259, 4.451, -0.629], [1.259, 1.78, 0.629], [0.0, 9.792, 0.629], [1.259, 5.341, 0.629], [0.0, 2.67, 0.629], [-1.259, 5.341, 0.629], [2.518, 6.231, 0.629], [-1.259, 8.902, 0.629], [-2.518, 6.231, 0.629], [-1.259, 1.78, 0.629], [2.518, 2.67, 0.629], [-3.777, 5.341, 0.629], [0.0, 6.231, 0.629], [2.518, 3.561, 1.888], [1.259, 0.89, 1.888], [-2.518, 3.561, 1.888], [1.259, 4.451, 1.888], [0.0, 7.121, 1.888], [-1.259, 4.451, 1.888], [0.0, 0.0, 1.888], [-1.259, 8.011, 1.888], [0.0, 3.561, 1.888], [3.777, 4.451, 1.888], [-2.518, 7.121, 1.888], [1.259, 8.011, 1.888], [-1.259, 1.78, 3.147], [2.518, 2.67, 3.147], [-1.259, 5.341, 3.147], [2.518, 6.231, 3.147], [-3.777, 5.341, 3.147], [0.0, 6.231, 3.147], [1.259, 1.78, 3.147], [0.0, 9.792, 3.147], [1.259, 5.341, 3.147], [0.0, 2.67, 3.147], [-1.259, 8.902, 3.147], [-2.518, 6.231, 3.147], [-0.002, -0.001, 4.407], [3.774, 4.451, 4.407], [1.256, 4.451, 4.406], [-2.521, 3.56, 4.405], [-3.778, 8.01, 4.406], [-1.259, 8.011, 4.406], [-1.262, 4.45, 4.408], [-0.002, 3.56, 4.406], [-0.002, 7.12, 4.406], [1.256, 8.01, 4.406], [-2.518, 7.121, 4.405], [2.515, 3.562, 4.404], [-0.004, 9.79, 5.665], [1.256, 5.34, 5.664], [2.517, 2.67, 5.661], [-1.262, 8.899, 5.665], [-0.003, 2.673, 5.665], [2.515, 6.232, 5.664], [3.774, 5.34, 5.664], [-0.003, 6.231, 5.664], [-3.779, 5.341, 5.665], [-2.52, 6.232, 5.664], [1.257, 1.782, 5.664], [-1.263, 5.341, 5.665], [1.257, 4.446, 6.925], [2.515, 3.564, 6.923], [-0.004, 3.566, 6.928], [-0.004, 7.125, 6.925], [-2.522, 3.567, 6.924], [3.773, 4.448, 6.925], [-5.038, 7.125, 6.923], [1.253, 8.007, 6.926], [-1.263, 4.449, 6.928], [-2.523, 7.123, 6.925], [-1.264, 8.005, 6.926], [-3.779, 8.008, 6.923], [1.255, 5.367, 8.145], [2.511, 2.645, 8.149], [-0.007, 6.216, 8.157], [2.515, 6.214, 8.153], [-0.005, 2.65, 8.151], [-1.265, 1.798, 8.153], [-1.263, 5.359, 8.16], [-3.779, 5.362, 8.157], [1.252, 1.795, 8.153], [-1.263, 8.916, 8.158], [-0.007, 9.774, 8.157], [-2.519, 6.214, 8.16], [1.25, 8.306, 9.076], [-0.013, 10.366, 9.08], [2.501, 6.798, 9.079], [2.522, 3.238, 9.079], [-1.262, 8.324, 9.079], [-0.012, 3.235, 9.082], [3.775, 4.784, 9.084], [1.259, 4.79, 9.086], [-0.004, 6.793, 9.089], [-2.509, 6.817, 9.079], [-1.269, 4.776, 9.086], [1.25, 1.216, 9.085], [-3.554, 5.597, 11.617], [1.407, 3.813, 11.606], [0.793, 6.613, 11.909], [0.839, 1.25, 11.903], [-1.55, 2.727, 12.379], [-1.53, 8.079, 12.386], [-0.785, 5.257, 13.725], [4.256, 3.496, 13.727], [-3.13, 6.692, 14.003], [1.9, 4.909, 13.991], [1.247, 7.66, 14.395], [1.242, 2.321, 14.39], [-1.41, 7.949, 15.905], [-1.411, 2.605, 15.904], [-2.105, 5.328, 16.265], [2.928, 3.544, 16.264], [-4.416, 6.862, 16.623], [0.623, 5.077, 16.617], [1.249, 7.636, 18.072], [1.245, 2.3, 18.077], [-1.06, 3.838, 18.436], [-1.064, 9.172, 18.433], [-1.757, 6.551, 18.787], [3.278, 4.774, 18.792]]}}], "run_times": ["structure search with the learned potential PET-MAD, 2 runs (228 atoms): 1,264 to 1,314 s each on 16 vCPUs (Intel Xeon).", "r²SCAN relaxation in our DFT code, 2 runs (228 atoms): 194 to 368 s each on 16 vCPUs (AMD EPYC).", "r²SCAN single point in our DFT code, 2 runs (228 atoms): 572 to 908 s each on 16 vCPUs (AMD EPYC)."]}